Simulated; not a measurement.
{"material": "amorphous Al₇₇B₁₈Si₅ oxide", "family": "silicate glasses and oxynitrides", "design": {"base": "Al", "second": "B", "second_percent": 18, "third": "Si", "third_percent": 5, "fourth": null, "fourth_percent": 0, "nitrogen": 0}, "nominal_atomic_percent": {"Al": 30.5, "B": 7.13, "O": 60.4, "Si": 1.98}, "method": "One cell of this glass, which learned potentials quenched from the melt and DFT then relaxed. One cell's values scatter about the glass's. Springs kept the hot anions from pairing. So fast a quench leaves more disorder than a real glass has, and the composition may really crystallise or unmix. VASP then calculated the cells in r²SCAN+rVV10 at one k-point, without spin. A cell counts as relaxed if no force is over 0.15 eV/Å. A learned potential proposes how the ions follow a strain or a field, and directions in which it slides are pinned. That can leave one cell's modulus a fifth too high. The moduli are Voigt's averages, an upper bound. Neighbours are counted within 1.32 times the cation's usual distance to its three nearest anions, and their means are over the cations. The mean bond length averages each kind of bond's median. The formation energy is from the elements' crystals and molecules, whose runs had their own cutoff and k-meshes, with no correction. The electrons' responses are plain r²SCAN's. The spectrum is of independent electrons on a finer mesh, with the empty bands raised by HSE06's shift. Tauc's line is fitted where α is 30,000 to 200,000 per cm, and no gap is given where it ends well below the cells' lowest transitions. The index is at 633 nm, from ε∞ in a finite field, with that spectrum's dispersion.", "check_against_measurements": {"summary": "Against measurements on dense films and bulk glasses of oxides and oxynitrides, this method's mean error, and its root-mean-square error in a change, were: density 1% low and 5% (45 cases); Young's modulus 18% low and 21% (29 cases); index 1% high and 3% (34 cases); dielectric constant κ 3% low and 37% (76 cases); Tauc gap 13% low and 23% (31 cases, and 1 with no value). Over amorphous materials of all sorts, they were 1% high and 2% for 50 bond lengths, and 1% high and 13% for 53 coordination numbers. No formation energy or thermal conductivity was compared.", "properties": {"density": {"bar": "met", "least_change_taken_as_resolved": "12%"}, "Young's modulus": {"bar": "missed, with an error in a change of 21% (23% among films), against a bar of 11% and 64% for predicting no change", "least_change_taken_as_resolved": "26%"}, "refractive index": {"bar": "missed, with an error in a change of 4.1% among films, against a bar of 3.5% and 19% for predicting no change", "least_change_taken_as_resolved": "7%"}, "dielectric constant κ": {"bar": "missed, with an error in a change of 37% (45% among films), against a bar of 15% and 90% for predicting no change", "least_change_taken_as_resolved": "57%"}, "Tauc gap": {"bar": "missed, with an error in a change of 23%, against a bar of 9% and 39% for predicting no change", "least_change_taken_as_resolved": "26%"}, "mean bond length": {"bar": "missed, with an error in a change of 2.7% among films, against a bar of 2% and 22% for predicting no change", "least_change_taken_as_resolved": "4%"}, "mean coordination number": {"bar": "missed, with an error in a change of 13% (15% among films), against a bar of 10% and 69% for predicting no change", "least_change_taken_as_resolved": "17%"}}}, "atoms_in_the_cell": {"Al": 31, "B": 7, "O": 61, "Si": 2}, "density_g_per_cm3": 3.066, "youngs_modulus_gpa": 146.71, "mean_coordination": 4.375, "mean_bond_length_angstrom": 1.771, "formation_energy_ev_per_atom": -3.078, "static_dielectric_constant": 8.514, "refractive_index": 1.662, "tauc_gap_ev": 5.949, "bulk_modulus_gpa": 103.83, "shear_modulus_gpa": 58.011, "electronic_dielectric_constant": 2.724, "hse06_gap_between_levels_at_gamma_ev": 5.435, "failures": [], "structure_from_the_learned_potential": {"cubic_cell_side_angstrom": 10.185, "positions_angstrom": {"Al": [[3.11, 8.965, 3.264], [6.379, 3.818, 6.913], [4.327, 8.369, 0.523], [5.059, 9.3, 8.416], [8.363, 7.93, 2.083], [6.356, 3.693, 4.114], [5.411, 0.087, 2.954], [10.174, 2.078, 0.338], [0.488, 1.727, 7.545], [8.309, 0.617, 8.359], [4.328, 6.232, 8.336], [8.815, 2.496, 5.113], [7.32, 5.235, 1.262], [1.965, 6.353, 5.007], [7.136, 10.13, 0.482], [5.487, 6.75, 2.652], [3.65, 8.241, 6.176], [3.261, 1.167, 6.96], [9.38, 3.539, 2.644], [1.497, 3.746, 5.106], [1.05, 8.796, 6.892], [3.617, 1.968, 4.372], [0.336, 6.053, 2.045], [8.914, 9.746, 5.688], [3.11, 1.321, 9.734], [1.393, 6.133, 7.942], [6.054, 0.355, 5.882], [5.043, 3.467, 1.767], [8.034, 0.987, 2.894], [9.437, 4.774, 6.898], [9.912, 8.546, 9.829]], "B": [[9.918, 7.651, 4.332], [7.214, 5.73, 8.51], [5.226, 6.102, 5.45], [3.132, 5.796, 1.281], [9.257, 4.792, 9.575], [1.791, 9.606, 1.05], [8.11, 7.209, 6.718]], "O": [[9.711, 7.405, 1.04], [2.087, 7.249, 6.626], [7.545, 0.651, 6.802], [0.179, 8.557, 5.284], [2.415, 2.467, 3.141], [5.978, 4.895, 2.631], [7.784, 2.883, 3.317], [8.393, 9.412, 9.444], [6.364, 0.976, 1.8], [4.494, 2.281, 0.327], [0.578, 7.861, 8.416], [1.955, 6.371, 1.319], [1.81, 2.305, 0.593], [1.719, 9.067, 2.273], [9.631, 1.606, 8.956], [5.773, 9.193, 10.059], [8.755, 7.879, 3.737], [6.424, 3.671, 0.576], [10.107, 5.196, 8.558], [4.29, 6.564, 1.2], [8.078, 5.537, 9.809], [5.196, 9.148, 6.657], [4.737, 8.622, 2.353], [4.543, 6.619, 6.539], [0.829, 4.255, 2.068], [9.495, 3.734, 0.14], [5.51, 3.003, 8.145], [6.58, 0.127, 4.22], [7.742, 4.582, 7.673], [5.648, 4.783, 5.532], [0.609, 6.682, 3.813], [0.997, 5.061, 6.324], [6.92, 7.013, 1.651], [8.168, 9.631, 1.856], [2.659, 4.883, 4.417], [8.812, 5.208, 2.254], [4.98, 2.757, 3.427], [4.229, 0.649, 8.468], [2.817, 5.513, 8.697], [7.935, 8.446, 6.233], [0.732, 9.901, 0.26], [2.088, 1.732, 8.253], [8.896, 6.268, 6.098], [3.049, 7.814, 4.518], [3.39, 4.38, 1.494], [9.424, 1.85, 1.89], [9.014, 0.849, 4.476], [10.074, 3.492, 4.306], [4.064, 7.911, 8.929], [3.81, 0.316, 3.677], [5.84, 5.549, 8.801], [7.479, 6.974, 7.919], [7.162, 2.968, 5.597], [4.667, 1.498, 5.855], [5.479, 6.865, 4.381], [2.597, 9.686, 6.599], [10.105, 0.094, 7.025], [3.087, 9.861, 0.512], [9.686, 2.918, 6.672], [2.323, 2.263, 5.706], [7.006, 1.354, 9.484]], "Si": [[5.898, 2.568, 9.62], [2.108, 3.325, 1.872]]}}, "structure_relaxed_by_dft": {"cubic_cell_side_angstrom": 10.174, "positions_angstrom": {"Al": [[3.108, 8.96, 3.267], [6.371, 3.805, 6.901], [4.315, 8.361, 0.521], [5.051, 9.292, 8.407], [8.351, 7.927, 2.074], [6.355, 3.697, 4.113], [5.407, 0.096, 2.943], [10.167, 2.075, 0.338], [0.487, 1.727, 7.541], [8.295, 0.621, 8.35], [4.321, 6.219, 8.336], [8.81, 2.488, 5.103], [7.309, 5.235, 1.263], [1.973, 6.346, 5.006], [7.125, 10.12, 0.477], [5.481, 6.75, 2.652], [3.649, 8.229, 6.175], [3.263, 1.17, 6.961], [9.372, 3.537, 2.642], [1.504, 3.744, 5.095], [1.052, 8.784, 6.89], [3.62, 1.967, 4.374], [0.335, 6.049, 2.043], [8.905, 9.733, 5.688], [3.108, 1.325, 9.728], [1.393, 6.116, 7.931], [6.052, 0.347, 5.872], [5.036, 3.469, 1.773], [8.031, 0.99, 2.887], [9.417, 4.763, 6.88], [9.892, 8.531, 9.811]], "B": [[9.907, 7.631, 4.328], [7.206, 5.732, 8.515], [5.227, 6.098, 5.446], [3.12, 5.788, 1.262], [9.254, 4.79, 9.562], [1.778, 9.594, 1.053], [8.079, 7.193, 6.68]], "O": [[9.697, 7.399, 1.034], [2.088, 7.236, 6.622], [7.539, 0.644, 6.792], [0.171, 8.535, 5.296], [2.417, 2.47, 3.153], [5.972, 4.895, 2.631], [7.781, 2.882, 3.316], [8.38, 9.405, 9.431], [6.363, 0.987, 1.793], [4.488, 2.28, 0.335], [0.57, 7.847, 8.404], [1.936, 6.356, 1.285], [1.809, 2.292, 0.602], [1.712, 9.057, 2.28], [9.615, 1.608, 8.948], [5.765, 9.182, 10.043], [8.75, 7.86, 3.722], [6.42, 3.673, 0.581], [10.089, 5.204, 8.535], [4.275, 6.569, 1.202], [8.072, 5.535, 9.802], [5.189, 9.135, 6.649], [4.736, 8.623, 2.352], [4.538, 6.608, 6.54], [0.832, 4.253, 2.08], [9.511, 3.733, 0.135], [5.487, 3.018, 8.139], [6.573, 0.133, 4.21], [7.73, 4.57, 7.675], [5.651, 4.775, 5.523], [0.618, 6.665, 3.811], [0.993, 5.058, 6.313], [6.911, 7.008, 1.645], [8.16, 9.626, 1.85], [2.68, 4.88, 4.424], [8.805, 5.201, 2.246], [4.983, 2.752, 3.43], [4.233, 0.657, 8.46], [2.814, 5.489, 8.697], [7.903, 8.43, 6.187], [0.718, 9.885, 0.258], [2.086, 1.732, 8.251], [8.842, 6.228, 6.05], [3.054, 7.802, 4.515], [3.386, 4.374, 1.491], [9.418, 1.85, 1.888], [9.01, 0.84, 4.469], [10.07, 3.483, 4.303], [4.05, 7.903, 8.914], [3.809, 0.321, 3.672], [5.834, 5.566, 8.822], [7.481, 6.972, 7.906], [7.163, 2.96, 5.592], [4.667, 1.492, 5.852], [5.483, 6.864, 4.378], [2.598, 9.674, 6.6], [10.095, 0.091, 7.021], [3.079, 9.85, 0.507], [9.679, 2.911, 6.663], [2.324, 2.262, 5.707], [6.996, 1.357, 9.468]], "Si": [[5.887, 2.573, 9.612], [2.107, 3.318, 1.876]]}}, "run_times": ["melt and quench on the learned potential PET-MAD-S 1.6 (with VASP's single points, to correct its pressure), 6 runs (101 atoms): 5,115 to 7,862 s each on 4 vCPUs (AMD EPYC, Intel Xeon).", "r²SCAN+rVV10 relaxation in VASP, 6 runs (101 atoms): 239 to 658 s each on 16 vCPUs (AMD EPYC, Intel Xeon).", "r²SCAN response to a field in VASP, 4 runs (101 atoms): 446 to 848 s each on 16 vCPUs (AMD EPYC, Intel Xeon).", "r²SCAN+rVV10 force constants in VASP, 4 runs (101 atoms): 342 to 526 s each on 16 vCPUs (AMD EPYC, Intel Xeon).", "r²SCAN+rVV10 elastic constants in VASP, 6 runs (101 atoms): 420 to 846 s each on 16 vCPUs (AMD EPYC, Intel Xeon).", "HSE06 levels in VASP, 4 runs (101 atoms): 81 to 123 s each on 16 vCPUs (AMD EPYC, Intel Xeon).", "r²SCAN optical spectrum in VASP, 4 runs (101 atoms): 201 to 590 s each on 16 vCPUs (AMD EPYC, Intel Xeon)."]}